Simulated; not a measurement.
{"formula": "CuGa2AsS2", "space_group": "I-4m2", "property": "band gap", "method": {"name": "HSE06, without phonons or spin–orbit coupling, but for the values that name the coupling", "program": "dft", "known_error": "In our tests on 80 compounds of Cu or Ag, HSE06 missed the measured gap by 0.35 eV on average, and was usually too narrow."}, "structure": {"cell": {"a": 3.841, "c": 16.24}, "sites": [["Cu", "2a", 0, 0, 0], ["Ga", "4e", 0, 0, 0.3393], ["As", "2c", 0, 0.5, 0.25], ["S", "4f", 0, 0.5, 0.5782]], "relaxed_in": "r²SCAN", "starting_structure": "a calculated one, made by putting other elements into a structure from the Materials Project or the Crystallography Open Database and relaxing it with the learned potential PET-OMat"}, "values": {"band_gap_eV": 1.17, "gap_type": "direct", "valence_top_at": "Γ", "conduction_bottom_at": "Γ", "least_direct_gap_eV": 1.17, "band_gap_with_spin_orbit_eV": 1.17}, "ground_state": {"method": "r²SCAN", "program": "dft", "energy_above_hull_meV_per_atom": 39, "band_gap_eV": 0.4, "magnetic_order": "none"}, "notes_on_the_results": {"notes": ["Spin–orbit coupling doesn't change the gap in r²SCAN on this structure, and so is taken not to change HSE06's."]}, "run_times": {"this_property": ["HSE06 single point with band energies (6 atoms, 147 k-points, bands at 2 k-points): 22 s on 16 vCPUs (AMD EPYC).", "r²SCAN+SOC single point with band energies (6 atoms, 147 k-points, with a search for the band edges over many further k-points): 15 s on 16 vCPUs (AMD EPYC).", "Together these used 9.9 vCPU-minutes.", "Of these, the runs added for a study of the band edges with spin–orbit coupling (methods run: r²SCAN+SOC) used 4.0 vCPU-minutes.", "A calculation may also rest on runs that weren't added for it."]}}